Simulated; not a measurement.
{"formula": "Ba3SrTi4O12", "space_group": "I4mm", "property": "band gap under pressure", "method": {"name": "r²SCAN, from cells of slightly less and more volume with the shape and atoms relaxed, at 0 K", "program": "dft", "known_error": "In our tests of r²SCAN on nine mostly stiff crystals without moments, the gap's dE/d ln V was on average 1.0 eV from the measured one and its dE/dP 7 meV per GPa, though a soft crystal's error per GPa can be many times that."}, "notes": ["The remaining notes are on the crystal's structure and ground state.", "The gap in r²SCAN is typically 20 to 30% too narrow, by our tests."], "caution": "Some of these results are doubtful; see the notes after them.", "values": {"gap_slope_with_pressure_meV_per_GPa": 5.6, "gap_slope_with_log_volume_eV": -0.68, "least_direct_gap_slope_with_log_volume_eV": null, "hydrostatic_bulk_modulus_GPa": 121}, "structure": {"cell": {"a": 7.912, "c": 8.123}, "sites": [["Ba", "2a", 0, 0, 0], ["Ba", "4b", 0, 0.5, 0.0006], ["Sr", "2a", 0, 0, 0.5089], ["Ti", "8c", 0.2492, 0.2492, 0.2591], ["O", "8c", 0.2466, 0.2466, 0.4848], ["O", "8d", 0.2476, 0, 0.7399], ["O", "8d", 0.2492, 0, 0.2408]], "relaxed_in": "r²SCAN", "starting_structure": "an ordered model of a disordered alloy, made by putting other elements into a structure from the Materials Project or the Crystallography Open Database and relaxing it with the learned potential PET-OMat"}, "ground_state": {"method": "r²SCAN", "program": "dft", "energy_above_hull_meV_per_atom": 6, "band_gap_eV": 2.24, "magnetic_order": "none"}, "notes_on_the_results": {"notes": ["With 2% less and more volume (steps of 0.02 in ln V), and the shape and atoms relaxed, the pressure changes by +2.67 and −2.17 GPa, which is a bulk modulus of 121 GPa. Each 1% of volume changes a by 0.13% and c by 0.75%.", "The r²SCAN gap changes by +15 meV when squeezed and by −12 meV when stretched, so dE/d ln V is −0.68 eV and dE/dP is 5.6 meV per GPa.", "The least direct gap is given no slope, since the cell folds the bands of a smaller one.", "Its elastic constants didn't settle whether the structure is mechanically stable, and these results are for it with its symmetry kept.", "A slope of under 1 eV in the volume is within the method's error, so even its sign is unsure."]}, "run_times": {"this_property": ["r²SCAN relaxation in a fixed cell, 7 runs (20 atoms, 192 k-points): from 11 s (1 step) to 25 s (5 steps) on 16 vCPUs (AMD EPYC), summing to 2.3 min.", "r²SCAN single point with band energies, 3 runs (20 atoms, 32 k-points, bands at 28 k-points): 19 to 20 s each on 4 vCPUs (AMD EPYC), summing to 59 s.", "Together these used 41 vCPU-minutes."]}}